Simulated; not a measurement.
{"formula": "SrRh2P2", "space_group": "I4/mmm", "property": "core-level shift in X-ray photoemission", "of": {"line": "Sr 3d", "reference": "strontium, in space group 225"}, "method": {"name": "r²SCAN without spin–orbit coupling, with a core electron lifted to the Fermi level on one atom in a supercell of 45 atoms, and the valence electrons relaxed (ΔSCF). Our own script subtracts the reference crystal's result", "program": "VASP 6.6.1", "known_error": "In our tests on 43 lines of metals it missed the measured shifts by 0.3 eV on average, and Pd's and Pt's in intermetallics were about 0.6 too high."}, "notes": ["A positive shift is a higher binding energy than the reference's. The initial-state part is from the level's depth in the ground state, and the screening part is positive where the hole is screened less well than in the reference. Satellites, vibrations and surfaces are left out.", "The level's depth is from the crystal's own cell, and the screening part from two runs of the supercell with the same settings, with the hole and without. There the hole's atom is a species of its own, and the others may have softer PAW files.", "The reference was calculated at its measured structure.", "The remaining notes are on the crystal's structure and ground state.", "A real form can lie above another if it is made at high pressure or temperature. DFT can also misrank two forms, as r²SCAN puts rutile above anatase, and hcp Co above bcc."], "structure": {"cell": {"a": 3.927, "c": 11.966}, "sites": [["Sr", "2a", 0, 0, 0], ["Rh", "4d", 0, 0.5, 0.25], ["P", "4e", 0, 0, 0.3574]], "relaxed_in": "r²SCAN", "starting_structure": "a calculated one from the Materials Project"}, "values": {"binding_energy_from_the_fermi_level_eV": 133.59, "binding_energy_shift_eV": -0.61, "initial_state_part_eV": -0.82, "screening_part_eV": 0.21, "counted_from": "the Fermi level", "reference_counted_from": "the Fermi level"}, "ground_state": {"method": "r²SCAN", "program": "our DFT code", "energy_above_hull_meV_per_atom": 50, "magnetic_order": "none"}, "notes_on_the_results": {"notes": ["The remaining notes are on the crystal's structure and ground state.", "The crystal lies 50 meV per atom above another structure of this formula, one built by analogy with a form of SrIr₂P₂, in space group P3_221."]}, "run_times": {"this_property": ["VASP, r²SCAN ground state with its core levels, 2 runs: 19 s (1 atom, 16×16×16 k-mesh) and 59 s (5 atoms, 972 k-points) on 16 vCPUs (AMD EPYC).", "VASP, r²SCAN ΔSCF core-level binding energy from a ground state and a core-hole run, 2 runs: 7.8 min (45 atoms, 3×3×3 k-mesh) and 13 min (27 atoms, 16 k-points) on 16 vCPUs.", "Together these used 5.8 vCPU-hours.", "Its runs, timed or not, include those on its reference."]}}